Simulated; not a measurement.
{"formula": "PuP2H8Cl6", "space_group": "Fm-3m", "property": "refractive index and optical absorption", "method": {"name": "r²SCAN+rVV10 by independent particles, moved to HSE06's gap, without excitons, local fields, phonons or spin–orbit coupling", "program": "dft", "known_error": "In our test on PbTe, whose gap spin–orbit coupling nearly closes, this method falsely made it a solar cell of 28% efficiency."}, "notes": ["Spin–orbit coupling, which is left out, splits a partly filled f shell, and may change the gap and this spectrum markedly.", "The onsets share the error of HSE06's gap. We have no test on such magnets, and in our tests on four magnetic dioxides of actinides HSE06 missed the measured gap by 0.3 eV on average.", "The remaining notes are on the crystal's structure and ground state.", "A partly filled 5f shell has several states in r²SCAN, and a calculation can end in one that is up to 0.1 eV per atom above the lowest, with another gap and another ranking of the magnetic orders.", "r²SCAN puts the filled 5f levels of plutonium too high and the empty ones too low, so the real gap may be much wider than r²SCAN's.", "With spin–orbit coupling a gap in r²SCAN+rVV10 is usually too narrow, so it needn't be nearer the real one than the gap without.", "r²SCAN+rVV10 can choose the wrong magnetic order, or give one to a crystal that really has none."], "caution": "Some of these results are doubtful; see the notes after them.", "values": {"refractive_index_at_long_wavelengths": 1.73, "electronic_permittivity": 2.99, "refractive_index_at_589_nm": 1.76, "abbe_number": 36, "onset_of_direct_absorption_at_1_per_μm_eV": 3.78, "onset_above_band_gap_eV": 0.58, "onset_of_direct_absorption_at_10_per_μm_eV": 4.71, "direct_absorption_at_589_nm_per_μm": 0, "efficiency_of_an_ideal_solar_cell_0.5_μm_thick_by_direct_absorption_percent": 0.2}, "structure": {"cell": {"a": 10.65}, "sites": [["Pu", "4a", 0, 0, 0], ["P", "8c", 0.25, 0.25, 0.25], ["H", "32f", 0.3258, 0.3258, 0.3258], ["Cl", "24e", 0.2433, 0, 0]], "relaxed_in": "r²SCAN+rVV10", "starting_structure": "a calculated one, made by putting other elements into a structure from the Materials Project or the Crystallography Open Database and relaxing it with the learned potential PET-OMat"}, "ground_state": {"method": "r²SCAN+rVV10", "program": "dft", "energy_above_hull_meV_per_atom": 24, "magnetic_order": "antiferromagnetic"}, "notes_on_the_results": {"notes": ["Spin–orbit coupling takes much of r²SCAN+rVV10's gap, so this spectrum, which lacks it, may be far from the real one.", "Every transition is moved up by 2.32 eV, which makes the least direct gap 3.22 eV, as in HSE06. That is also its band gap, to within 0.02 eV.", "The transition across r²SCAN+rVV10's least direct gap is forbidden or nearly so: its Kane energy 2|p|²/m is under 0.01 eV. No transition at that point up to 3.0 eV higher has a mean Kane energy of 1 eV.", "Direct absorption that is under 1 per μm, but can still matter in a thick piece, begins at the least direct gap of 3.22 eV.", "Some polarisation reaches 1 per μm at 3.77 eV, but from 3.87 to 4.62 eV none does, and only at 4.66 eV do they all. In between, the strongest absorption falls back to 0.00 per μm, at 4.07 eV.", "Up to 10 eV, the mean ε₂, smoothed by 0.1 eV, has peaks of 0.98 at 4.8 eV, 2.8 at 6.5 eV, 2.2 at 7.4 eV and 5.2 at 9.3 eV.", "Sunlight (AM1.5G) offers 1.1 mA/cm² above the band gap of 3.20 eV, of which a film 500 nm thick on a mirror, with no reflection at its front, absorbs 0.1. With only the radiative loss of a perfect absorber with that gap, a film's efficiency would be 0.2%. That is as uncertain as the absorption near the edge.", "The shift exceeds the gap that it corrects, so the strength of the absorption near the edge is uncertain. Where that absorption is strong, the index is uncertain too, even at long wavelengths. In a magnet one shift for all transitions is crude, and those within an ion's own shell, which colour many such crystals, are missing. With Pu, spin–orbit coupling could lower the edge by anything from almost nothing to about 1.2 eV, and no value from this spectrum is corrected for that. If p, d or f levels of Pu form a band edge, spin–orbit coupling mixes them, which can brighten a weak or forbidden transition, though not one that parity forbids, and can shrink the spread between polarisations. r²SCAN+rVV10 misplaces the f levels of Pu, so the transitions from or to them are unreliable.", "The order of its spins splits polarisations that the given structure makes alike, so the spread of the onsets is unsure, and the birefringence may owe something to that order.", "A weaker band lies below the main absorption, and the onset at 1 per μm may be either's.", "The remaining notes are on the crystal's structure and ground state.", "The ground state's moments on plutonium are the spins alone, without the orbital moments that spin–orbit coupling brings. The real moments on plutonium, and their order, may be quite different, or they may vanish.", "The spins lie 7.5 Å or more apart and hardly couple, so they would be paramagnetic at all but the lowest temperatures."]}, "run_times": {"this_property": ["HSE06 single point with band energies (34 atoms, 18 k-points, bands at 5 k-points, spin-polarised): 11 min on 16 vCPUs (Intel Xeon).", "HSE06 single point with band energies (34 atoms, 18 k-points, bands at 5 k-points, spin-polarised): 5.2 min on 32 vCPUs (Intel Xeon).", "PBEsol+U single point, 2 runs (34 atoms, 4 k-points, spin-polarised): 14 to 17 s each on 4 vCPUs (Intel Xeon).", "PBEsol+U search for the lowest filling of the orbitals (34 atoms, 4 k-points, spin-polarised, light settings): 42 s on 4 vCPUs (Intel Xeon).", "r²SCAN+rVV10 single point with independent-particle optics, 2 runs (34 atoms, 64 k-points, spin-polarised): 44 s (1 k-point for the optics, 70 empty bands) and 8.1 min (144 empty bands, k·p interpolation between the k-points) on 16 vCPUs.", "Together these used 8.0 vCPU-hours."]}}